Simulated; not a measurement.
{"formula": "MnHfTaO6", "space_group": "P4_2nm", "property": "electric field gradients and quadrupole couplings", "method": {"name": "r²SCAN+U (U = 1.7 eV on Mn)", "program": "dft", "known_error": "In our tests on 74 crystals, none a known magnet or with a U, 83 quadrupole couplings lay typically 10% from the measured ones, but small ones can be far off, and in four salts with nearly degenerate d orbitals Fe's Mössbauer splittings were mostly 1.6 to 3 times too large."}, "notes": ["The gradients are for atoms at rest. Vzz is the tensor's principal value of largest size. A coupling is the size of eQVzz/h, for the isotope's tabulated quadrupole moment Q (Stone, IAEA, INDC(NDS)-0833, 2021). A site's number counts its element's sites in the structure's order.", "Spin–orbit coupling is left out, which can move the gradients at and beside Hf and Ta. In our tests it moved some heavy elements' by next to nothing, and Bi's in Bi₂Se₃ by over half.", "The remaining notes are on the crystal's structure and ground state.", "In our tests on oxides, the gap in r²SCAN with a U missed measured ones by 0.5 eV on average, and was about as often too wide as too narrow.", "r²SCAN+U can choose the wrong magnetic order, or give one to a crystal that really has none."], "caution": "Some of these results are doubtful; see the notes after them.", "structure": {"cell": {"a": 4.782, "c": 9.186}, "sites": [["Mn", "2a", 0, 0, 0], ["Hf", "2a", 0, 0, 0.3327], ["Ta", "2a", 0, 0, 0.6655], ["O", "4c", 0.1899, 0.1899, 0.5096], ["O", "4c", 0.1883, 0.1883, 0.8368], ["O", "4c", 0.1994, 0.1994, 0.1625]], "relaxed_in": "r²SCAN+U (U = 1.7 eV on Mn)", "starting_structure": "a calculated one from the Alexandria database"}, "values": {"sites": {"Mn": {"Vzz_1e21_V_per_m2": -9.63, "asymmetry": 0.25, "Vzz_axis": "at right angles to c (towards a neighbouring O)", "isotope": "55Mn", "quadrupole_coupling_size_MHz": 76.8, "highest_NQR_line_MHz": 22.8}, "Hf": {"Vzz_1e21_V_per_m2": -18.9, "asymmetry": 0.13, "isotope": "177Hf", "quadrupole_coupling_size_MHz": 1536, "highest_NQR_line_MHz": 329}, "Ta": {"Vzz_1e21_V_per_m2": -25.9, "asymmetry": 0.36, "isotope": "181Ta", "quadrupole_coupling_size_MHz": 1988, "highest_NQR_line_MHz": 420}, "O1": {"Vzz_1e21_V_per_m2": -1.95, "asymmetry": 1.0, "isotope": "17O", "quadrupole_coupling_size_MHz": 1.21, "highest_NQR_line_MHz": 0.319}, "O2": {"Vzz_1e21_V_per_m2": 5.09, "asymmetry": 0.45, "isotope": "17O", "quadrupole_coupling_size_MHz": 3.15, "highest_NQR_line_MHz": 0.911}, "O3": {"Vzz_1e21_V_per_m2": 5.59, "asymmetry": 0.53, "isotope": "17O", "quadrupole_coupling_size_MHz": 3.46, "highest_NQR_line_MHz": 0.989}}}, "ground_state": {"method": "r²SCAN+U", "program": "dft", "energy_above_hull_meV_per_atom": 39, "magnetic_order": "antiferromagnetic"}, "notes_on_the_results": {"notes": ["By Löwdin's projections, Mn's d orbitals hold 4.97 electrons, and dxy + dx²−y² − (dxz + dyz)/2 − dz² is −0.45, with z along the axis of Vzz. These counts move charge from anions to cations, so they compare only between sites with like neighbours, and to about 0.03 electron. A positive imbalance makes Vzz more positive, but uneven p orbitals, which aren't counted, often outweigh it.", "The gradients are those of the magnetic state, whose order, uneven filling of the orbitals or slight distortion can give a site a gradient or an asymmetry that the structure's symmetry forbids. Where it makes a site's atoms differ, the largest is given. Vzz runs from −1.95 to +1.95 at O1. An NQR line leaves out the hyperfine field of that order, which would split it.", "Where the asymmetry is near 1, Vzz's sign and axis say little.", "The remaining notes are on the crystal's structure and ground state.", "The electrons with a U may settle in several states, and this is the lowest that a search found in this cell."]}, "run_times": {"this_property": ["r²SCAN+U single point with electric field gradients (36 atoms, 96 k-points, spin-polarised): 79 s on 16 vCPUs (AMD EPYC).", "r²SCAN+U single point (36 atoms, 96 k-points, spin-polarised): 79 s on 16 vCPUs (AMD EPYC).", "Together these used 42 vCPU-minutes."]}}